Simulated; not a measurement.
{"formula": "V3MoO6", "space_group": "R3", "property": "quasiparticle band gap", "method": {"name": "G₀W₀ from HSE06, without phonons or spin–orbit coupling, but for the values that name the coupling", "program": "VASP 6.6.1", "known_error": "In our tests on 15 magnetic insulators of 3d metals, G₀W₀ from HSE06 was within 0.45 eV of the measured gap, mostly an optical one, in five of divalent manganese, and 0.8 to 1.8 eV too wide in the others, but in one more, which r²SCAN leaves nearly without a gap, it was 1.1 eV too narrow."}, "notes": ["Whether the gap is direct is judged in the zone of the magnetic cell, which is twice as large as the crystal's primitive cell and folds its bands.", "VASP gives the quasiparticle levels, in the ground state's magnetic order, and our own scripts extrapolate them in k-points and basis and interpolate them between k-points.", "The remaining notes are on the crystal's structure and ground state.", "In r²SCAN+U, our DFT code puts Mo₂O₃, of which our lists have no measured sample, 0.2 eV per Mo below a mixture of Mo and MoO₂, with the metal at its fitted energy. VASP, whose U acts on other orbitals, puts it 0.1 eV above. So the energy of a reaction in which trivalent Mo changes its valence is unsure by a few tenths of an eV per Mo, which can bear on the energy above the hull.", "The gap in r²SCAN+U may be too narrow, but a U on Mo or W can also open a gap in a crystal that is really a metal.", "r²SCAN+U can choose the wrong magnetic order, or give one to a crystal that really has none."], "caution": "Some of these results are doubtful; see the notes after them.", "structure": {"cell": {"a": 5.098, "c": 14.124}, "sites": [["V", "3a", 0, 0, 0], ["V", "3a", 0, 0, 0.1992], ["V", "3a", 0, 0, 0.5005], ["Mo", "3a", 0, 0, 0.6973], ["O", "9b", 0.0048, 0.687, 0.5975], ["O", "9b", 0.0143, 0.3066, 0.1011]], "relaxed_in": "r²SCAN+U (U = 1 eV on V and 2.7 eV on Mo)", "starting_structure": "a calculated one from the Materials Project"}, "values": {"band_gap_eV": 2.07, "gap_type": "indirect, but nearly direct", "least_direct_gap_eV": 2.12, "numerical_error_eV": 0.19, "band_gap_with_spin_orbit_eV": 2.04, "band_gap_in_HSE06_eV": 1.95, "quasiparticle_weight_at_valence_top": 0.75, "quasiparticle_weight_at_conduction_bottom": 0.73}, "ground_state": {"method": "r²SCAN+U", "program": "our DFT code", "energy_above_hull_meV_per_atom": 14, "band_gap_eV": 0.82, "magnetic_order": "antiferromagnetic"}, "notes_on_the_results": {"notes": ["The d orbitals of Mo and V are filled as in the ground state, but neither HSE06 nor G₀W₀ has a U.", "By their charge within the atoms' spheres, at the nearest k-points that were calculated, the states at the top are 44% Mo d, 22% V d and 19% O p, and those at the bottom 67% V d. In these runs HSE06's own gap is 1.95 eV. The electrons' permittivity ε∞, in the RPA on HSE06's orbitals, is 5.5 on the finest mesh. The quasiparticles' weights Z are 0.75 at the top and 0.73 at the bottom.", "Convergence: meshes of 8 and 16 k-points, with the screening and the empty bands cut off at 100 eV, put the two edge states 2.05 eV apart. Extrapolating the mesh changes that by 0.00 eV, and extrapolating the basis by +0.02 eV. These steps are numerical, and only their sum is G₀W₀'s gap. The basis's effect was found by G₀W₀ from r²SCAN+U on a coarse mesh, in the chemical cell with parallel spins, with cutoffs of up to 400 eV, and carried to these states by a fit on their orbitals. The gap's numerical error is about ±0.19 eV, mostly from the basis.", "With spin–orbit coupling and the spins along c, the gap is 2.04 eV. The shifts are those of like states in PBEsol+U, at the edges' k-points and others near them in energy. They are found in a fixed potential, so any reordering of the d orbitals is left out. Self-consistent r²SCAN+U was tried first, but didn't finish, or didn't reach this state or find its like levels.", "HSE06 can hold up moments and open a false gap in a compound of a 4d or 5d metal that is really a metal, as many ruthenates and molybdates are."]}, "run_times": {"this_property": ["Our DFT code, r²SCAN+U single point with band energies (20 atoms, 256 k-points, bands at 2 k-points, spin-polarised): 18 s on 16 vCPUs (AMD EPYC)."]}}